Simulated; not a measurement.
{"formula": "LiTlReCl6", "space_group": "P-31c", "property": "orbital make-up of the electronic states", "method": {"name": "r²SCAN+rVV10, with Löwdin's projections of the states", "program": "our DFT code", "known_error": "In our tests on 61 crystals, our DFT code and VASP agreed within 0.05 eV on a centre and 1 point on a share nine times in ten, but another choice of orbitals often changes a share by 10 to 60% of itself, and typically moves a centre by 0.1 eV, or by 0.3 for an early metal's d and 0.7 for a metal's p."}, "notes": ["Our DFT code projects the states on free atoms' orbitals, made orthogonal by Löwdin's method, and our own script averages over energy, so counts and shares are approximate.", "A shell's centre is the mean energy of the middle 80% of its filled states, over all its element's atoms, and its marks are the means around their 10% and 90% points. Its count includes its share of the bonds, so a formally empty shell has one too.", "Energies are from the valence-band top, and states are counted down to −12 eV, or −17 for Tl 6s, Tl 6p and Cl 3p. A shell may have gaps between its marks, so its centre is a mean and needn't be a level. Weight in a distant band can pull a mark far out, and the centre too.", "The shares of the highest filled and the lowest empty state are means over any states that are degenerate with them. Those within 0.3 eV can differ, since a flatter band nearby can outweigh that state.", "The rest of the states lies in shells that aren't named, such as most elements' outer s, or in no orbital, as between the atoms. Most metals' empty p shells aren't projected on, so their neighbours' counts and shares take in part of that weight.", "These states are calculated without spin–orbit coupling, which would split Re 5d and Tl 6p.", "The remaining notes are on the crystal's structure and ground state.", "Without a U, the gap in r²SCAN+rVV10 of a compound with moments on an open d shell can be several times too narrow.", "With spin–orbit coupling a gap in r²SCAN+rVV10 is usually too narrow, so it needn't be nearer the real one than the gap without.", "The magnetic orders were compared without spin–orbit coupling, which is strong on Re, and can change which is lowest.", "r²SCAN+rVV10 can choose the wrong magnetic order, or give one to a crystal that really has none."], "caution": "The crystal's structure or ground state is in some doubt; see the notes after the results.", "values": {"filled_shells": {"Tl 6s": {"electrons_per_atom": 2.0, "centre_eV": -3.52, "lower_mark_eV": -5.6, "upper_mark_eV": -1.1}, "Tl 6p": {"electrons_per_atom": 0.7, "centre_eV": null, "lower_mark_eV": null, "upper_mark_eV": -1.4}, "Re 5d": {"electrons_per_atom": 4.9, "centre_eV": -3.08, "lower_mark_eV": -5.0, "upper_mark_eV": -0.2}, "Cl 3p": {"electrons_per_atom": 5.4, "centre_eV": -2.93, "lower_mark_eV": -5.0, "upper_mark_eV": -1.4}}, "shares_within_0.3_eV_of_the_valence_band_top_percent": {"Re 5d": 52, "Cl 3p": 43, "Tl 6s": 3, "Tl 6p": 1, "the rest": 2}, "shares_within_0.3_eV_of_the_conduction_band_bottom_percent": {"Re 5d": 75, "Cl 3p": 19, "Tl 6p": 3, "the rest": 3}, "shares_of_the_highest_filled_state_percent": {"Re 5d": 47, "Cl 3p": 45, "Tl 6s": 6, "Tl 6p": 1, "the rest": 1}, "shares_of_the_lowest_empty_state_percent": {"Re 5d": 75, "Cl 3p": 16, "Tl 6p": 5, "the rest": 4}}, "structure": {"cell": {"a": 6.355, "c": 13.867}, "sites": [["Li", "2c", "1/3", "2/3", 0.25], ["Tl", "2b", 0, 0, 0], ["Re", "2d", "2/3", "1/3", 0.25], ["Cl", "12i", 0.0198, 0.3752, 0.6513]], "relaxed_in": "r²SCAN+rVV10", "starting_structure": "a calculated one from the Alexandria database"}, "ground_state": {"method": "r²SCAN+rVV10", "program": "our DFT code", "energy_above_hull_meV_per_atom": 37, "magnetic_order": "antiferromagnetic"}, "notes_on_the_results": {"notes": ["Part of Tl 6p lies far down, among the s bands, which pull its lower mark down to −15.3 eV, and can pull its centre too, which comes out at −6.06 eV, so neither is given as a value.", "The remaining notes are on the crystal's structure and ground state.", "The ground state's band edges weren't searched for again with spin–orbit coupling, so its gap with that may be too wide."]}, "run_times": {"this_property": ["Our DFT code, r²SCAN+rVV10 single point with density of states (36 atoms, 36 k-points, 180-point k-mesh for the density of states, spin-polarised): 4.4 min on 16 vCPUs (Intel Xeon)."]}}